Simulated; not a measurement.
{"film": "amorphous silicon oxycarbide with 9% C and no H", "gas": "HCl", "method": "Plane-wave PAW DFT in VASP 6.6.1, at Γ, in fixed periodic cells with one neutral molecule or atom of the gas. The learned potential PET-MAD-S 1.6, with D3, proposed the sites and paths, and chose the optimiser's steps. Any structure here was then relaxed on r²SCAN+rVV10's own forces, with a cutoff of 400 eV and VASP's standard PAW datasets for most non-metals. Those settings also gave the vibrations, and leave multiple bonds such as N₂'s about 1% too long. Energies are single points at those structures, with more accurate datasets and a cutoff of 600 eV, in r²SCAN+rVV10, rev-vdW-DF2, PBE0-D3(BJ) and r²SCAN. The last lacks long-range dispersion, and any of them may prefer another site or path than the first's. Spin is assumed to be absent. Energies have no zero-point or thermal term, unless they say so.", "cells": "The film is modelled by 5 periodic cells, with no surface, which were chosen from 12 for a low energy and a wide gap. Each was built from chosen groups, with no dangling bond, by Wooten, Winer and Weaire's bond switching on our own rough springs, at a chosen 2.3 g/cm³, so its chemistry is assumed, and a deposited film has more defects. The learned potential PET-MAD-S 1.6 then relaxed each, with or without a brief anneal, and kept whichever of 50 or more local disturbances lowered it, and r²SCAN+rVV10 relaxed it to zero stress. This case tried 5 of them, with their atoms relaxed again in VASP.", "check_against_measurements": "This case has no verdict of its own. r²SCAN+rVV10's medians, with zero-point energy, were compared with measurements by marks that were set beforehand. Plain, melt-quenched amorphous SiO₂ passes, against silica glass. For He, Ne, H₂, O₂, Ar and N₂ the barriers to diffusion are off by 0.11 eV (14%) on average, and the permeabilities, at 200 to 1,000 °C, by a factor of 5. With Kr too, the permeabilities' activation energies are off by 0.16 eV (19%). Ar's barriers are too high, and O₂'s and N₂'s too low. SiO₂ of ordinary density that was built by bond switching is too open: its permeabilities are about 30 times too high, and their activation energies just miss their mark of 25%. A looser set of four barriers to diffusion, whose real films may differ from these cells, is off by 44%, and misses its mark of 35%. He's in amorphous ZrSiO₄ is within 1%, and water's is too low by under 10% in SiO₂ and by about a quarter in porous SiCOH, but H₂'s in hydrogenated carbon is six times too high. Against membranes that probably have pores or defects, with no mark, the activation energies of He and H₂ in SiC:H are six to eight times too high, and in the most methylated SiCOH, He's is about 20% too high and CO₂'s a third of the measured one. So a deposited film may pass a gas far more easily than these cells do.", "known_errors": "These are of the barrier to permeation in r²SCAN+rVV10, with percentages of the values' mean size. A case's cells scatter by 0.42 eV (37%) on average, as a standard deviation, so a median of five is itself rough. In cells of 22 films, nearly all of light elements, eight k-points or single points in a second code (our DFT code) each moved it by under 0.01 eV (under 1%) on average. Relaxing at the final settings moved it by 0.02 eV (1%), mostly through one cell that fell by a fifth. In the learned potential, eight copies of the cell with one molecule lowered it by 0.04 eV (3%) on average, and by up to 0.12 eV, in the 20 that converged. A harder search from another seed gave the same value, to 0.03 eV, in 24 of 28 cells, a lower one in two, a higher one in one, and no path in one. ", "film_alone": {"atoms_in_a_cell": {"Si": 42, "C": 10, "O": 64}, "density_g_per_cm3": 2.39, "median_gap_at_Γ_eV": {"r²SCAN+rVV10": 5.06, "rev-vdW-DF2": 4.44, "PBE0-D3(BJ)": 6.71, "r²SCAN": 5.12}}, "definitions": "A cell's path is the lowest that was found on which the gas can go on without end, in any one direction, through the periodic film. A window is a narrow place between two voids, and a top is a maximum of the energy along a path. The barrier to permeation is the highest top's energy minus the free gas's, and is negative where the whole path lies below that. The barrier to diffusion is that top's energy minus the cell's lowest site's, for a gas that has come to equilibrium among the sites. The gas has to stay whole, with no new covalent bond, though it may bind to a metal's ion, and H₂O, NH₃, HF and H₂ to any cation. Nothing here includes pinholes, cracks, grain boundaries, pores wider than a cell or transport after a reaction, any of which can carry far more in a real film. The potential searched the windows, dropping any hop in which the gas reacts, and it alone shows that a path joins up. DFT converged those of its tops that could be the highest, and their rivals, and then relaxed to both sides of the highest. A ring is a loop of the film's bonds at that top. The gas is followed in straight lines from the top to the minima on both sides, and may cross the smallest ring well before or after the top, which counts only if that ring is still whole. A larger ring is also named if one was found around the gas at the top. A top's lowest vibration is taken for the one along the path, and is left out. The gas's vibrations are harmonic, with the film held. One whose force constant is negative or under 0.05 eV/Å² is listed as soft, and is raised to that wherever it's used. The film's strain energy is that of its atoms as they stand, with the gas taken away, minus the relaxed film's. Two of the film's atoms count as bonded up to 0.33 Å beyond their covalent radii's sum, but not a metal to a metal, Si or Ge, nor two cations that only share an edge. A bond is listed as broken or made only if their distance also changes by more than 0.5 Å.", "cells_with_a_value": 5, "doubts": ["Some of these results are doubtful; see the notes after them."], "median_barrier_to_permeation_eV": {"r²SCAN+rVV10": 0.63, "rev-vdW-DF2": 0.75, "PBE0-D3(BJ)": 0.63, "r²SCAN": 0.91}, "methods_with_dispersion_agree_on_that": {"on_the_sign": true, "spread_eV": 0.12, "as_a_percent_of_r²SCAN+rVV10's": 19}, "median_barrier_to_diffusion_eV": {"r²SCAN+rVV10": 1.13, "rev-vdW-DF2": 1.26, "PBE0-D3(BJ)": 1.12, "r²SCAN": 1.17}, "r²SCAN+rVV10's_medians_with_the_gas's_zero-point_energy_eV": {"permeation": 0.72, "diffusion": 1.17}, "rough_permeability": {"about": "By transition-state theory at each cell's highest top alone: (kT/h) × (q_top/q_gas) × exp(−E/kT) × L²/(3V) ÷ RT. E is the barrier to permeation with no zero-point energy, L the path's repeat and V the cell's volume. q_top is the partition function of the gas's vibrations there, less the lowest, and q_gas the free ideal gas's in a unit volume, both from the bottoms of their wells. Every method takes r²SCAN+rVV10's vibrations. For a dilute gas, the flux through a film is this times the difference in pressure, divided by the thickness. It leaves out other paths and tops, tunnelling, the film's own motion and any change in the film on heating. It's therefore uncertain by a power of ten at best, and by many where the barrier is high, the film is cold or the cells differ. At 25 °C the median cell's lowest site would be half full at about 1e4 Pa, above which the gas isn't dilute and this may not hold.", "median_log10_of_mol_per_m_s_Pa": {"25 °C": {"r²SCAN+rVV10": -27.5, "rev-vdW-DF2": -29.0, "PBE0-D3(BJ)": -27.5, "r²SCAN": -32.3}, "200 °C": {"r²SCAN+rVV10": -23.2, "rev-vdW-DF2": -24.0, "PBE0-D3(BJ)": -23.2, "r²SCAN": -26.2}, "400 °C": {"r²SCAN+rVV10": -21.0, "rev-vdW-DF2": -21.5, "PBE0-D3(BJ)": -21.0, "r²SCAN": -23.1}, "900 °C": {"r²SCAN+rVV10": -18.7, "rev-vdW-DF2": -18.9, "PBE0-D3(BJ)": -18.7, "r²SCAN": -19.9}}, "r²SCAN+rVV10's_in_each_cell": {"25 °C": [-86.0, -13.1, -26.2, -34.8, -27.5], "200 °C": [-60.1, -13.8, -22.2, -27.5, -23.2], "400 °C": [-47.0, -14.1, -20.1, -23.8, -21.0], "900 °C": [-33.7, -14.3, -17.8, -19.9, -18.7]}}, "by_cell": {"cell 1": {"search": "The potential tried 71 windows and relaxed 14 hops among 25 sites, in 15,285 force calls. The path repeats after 11.5 Å. DFT was run at 1 of its 3 tops, and at 1 of rival paths.", "highest_top": {"energy_above_the_free_gas_eV": {"r²SCAN+rVV10": 4.07, "rev-vdW-DF2": 4.07, "PBE0-D3(BJ)": 3.94, "r²SCAN": 4.4}, "r²SCAN+rVV10": {"it_is": "a converged saddle", "zero-point_energy_above_the_free_gas's_eV": 0.09, "gas's_wavenumbers_per_cm": [260, 400, 640, 970, 2200], "gas's_bonds_Å": [1.333], "nearest_contacts_Å": "H···O 1.58, H···O 2.17, H···O 2.23, Cl···Si 2.26, Cl···O 2.45, Cl···Si 2.61", "gas's_Bader_charge": -0.02, "from_its_centre_to_the_untouched_film's_nearest_atom_Å": 1.79, "film's_largest_move_Å": "O 0.80", "film's_strain_energy_eV": 2.65, "film's_bonds_changed": "none", "gas's_atoms_from_its_centre_Å": "Cl 0.01 -0.03 -0.02; H -0.46 0.99 0.70", "film's_atoms_within_4_Å_of_that_centre": "Si 0.04 1.16 -1.95; O -0.54 -0.52 2.25; O 0.71 2.17 -0.79; O -0.03 -0.43 -2.44; Si -0.03 -1.98 1.72; O -0.65 -2.59 0.36; O -1.41 2.24 0.94; O -1.46 1.84 -1.80; O 1.58 -1.94 1.74; Si -2.08 2.68 -0.53; Si -0.07 0.17 3.61; Si 1.03 -1.45 -3.15; O -2.57 -2.27 -1.44; Si -2.11 -3.12 -0.15; Si 1.99 3.07 -1.06; O 2.91 -2.49 -0.37; O 0.72 -2.89 -2.45; C 1.16 1.59 -3.42; Si 3.11 -2.15 1.22; Si -0.96 3.13 2.27"}}, "barrier_to_diffusion_eV": {"r²SCAN+rVV10": 4.56, "rev-vdW-DF2": 4.55, "PBE0-D3(BJ)": 4.43, "r²SCAN": 4.63}, "the_step_across_that_top_in_r²SCAN+rVV10": {"gas's_move_Å": 8.5, "film's_largest_move_Å": 0.3, "smallest_ring_found_that_the_gas_passes_through": "Si₇CO₆", "larger_ring_found_around_the_gas_at_the_top": "Si₈C₂O₆", "top_above_the_minima_on_its_two_sides,_at_the_relaxations'_settings_eV": [4.5, 3.16]}}, "cell 2": {"search": "The potential tried 62 windows and relaxed 63 hops among 56 sites, in 29,344 force calls. The path repeats after 11.6 Å. DFT was run at 3 of its 6 tops, and at 1 of rival paths.", "highest_top": {"energy_above_the_free_gas_eV": {"r²SCAN+rVV10": -0.17, "rev-vdW-DF2": -0.08, "PBE0-D3(BJ)": -0.18, "r²SCAN": 0.05}, "r²SCAN+rVV10": {"it_is": "the highest of a few structures that were relaxed across the path, as no saddle converged near the proposed one", "zero-point_energy_above_the_free_gas's_eV": 0.06, "gas's_wavenumbers_per_cm": [100, 150, 340, 500, 2820], "gas's_bonds_Å": [1.286], "nearest_contacts_Å": "H···O 1.94, H···O 2.48, Cl···O 2.78, H···Si 2.82, H···O 2.91, H···O 3.19", "gas's_Bader_charge": -0.01, "from_its_centre_to_the_untouched_film's_nearest_atom_Å": 2.72, "film's_largest_move_Å": "O 0.09", "film's_strain_energy_eV": 0.04, "film's_bonds_changed": "none", "gas's_atoms_from_its_centre_Å": "Cl 0.00 0.01 0.03; H 0.14 -0.38 -1.18", "film's_atoms_within_4_Å_of_that_centre": "O 0.50 0.37 2.74; O 1.16 1.57 -2.32; O -0.09 -1.54 -2.72; O -1.86 -2.47 -0.89; O 3.26 0.24 -1.20; Si 2.11 0.28 2.90; Si 2.71 1.63 -1.82; O 3.03 1.03 1.79; Si -1.51 -2.28 -2.47; O -1.60 1.93 2.72; Si -0.87 0.74 3.54"}}, "barrier_to_diffusion_eV": {"r²SCAN+rVV10": 0.27, "rev-vdW-DF2": 0.33, "PBE0-D3(BJ)": 0.25, "r²SCAN": 0.24}, "the_step_across_that_top_in_r²SCAN+rVV10": {"gas's_move_Å": 3.2, "film's_largest_move_Å": 0.1, "smallest_ring_found_that_the_gas_passes_through": "Si₁₂CO₁₁", "top_above_the_minima_on_its_two_sides,_at_the_relaxations'_settings_eV": [0.18, 0.01]}}, "cell 3": {"search": "The potential tried 72 windows and relaxed 25 hops among 49 sites, in 20,969 force calls. The path repeats after 11.5 Å. DFT was run at 1 of its 5 tops, and at 3 of rival paths.", "highest_top": {"energy_above_the_free_gas_eV": {"r²SCAN+rVV10": 0.58, "rev-vdW-DF2": 0.75, "PBE0-D3(BJ)": 0.56, "r²SCAN": 0.86}, "r²SCAN+rVV10": {"it_is": "the highest of a few structures that were relaxed across the path, as no saddle converged near the proposed one", "zero-point_energy_above_the_free_gas's_eV": 0.07, "gas's_wavenumbers_per_cm": [170, 210, 280, 510, 2920], "gas's_bonds_Å": [1.278], "nearest_contacts_Å": "H···O 2.16, H···O 2.26, Cl···O 2.61, H···O 2.78, H···Si 2.86, H···O 2.89", "gas's_Bader_charge": 0.0, "from_its_centre_to_the_untouched_film's_nearest_atom_Å": 2.43, "film's_largest_move_Å": "O 0.35", "film's_strain_energy_eV": 0.31, "film's_bonds_changed": "none", "gas's_atoms_from_its_centre_Å": "Cl 0.00 0.02 0.03; H -0.12 -0.67 -1.04", "film's_atoms_within_4_Å_of_that_centre": "O 0.54 1.07 2.35; O -0.91 1.02 -2.31; O 1.12 -2.49 0.64; O -2.17 1.39 1.83; O 0.11 -2.73 -1.64; O 2.49 -0.74 2.03; Si -0.88 1.69 2.78; Si 0.06 -3.37 -0.14; Si 1.75 -2.16 2.05; Si 1.95 0.50 2.93; O -2.95 1.93 -0.61; Si -2.26 1.90 -2.09; O 0.47 -1.98 3.05; O 1.29 -0.07 -3.49; O -0.68 3.67 0.21; Si -0.23 0.51 -3.71; O -1.42 -3.59 0.45"}}, "barrier_to_diffusion_eV": {"r²SCAN+rVV10": 1.13, "rev-vdW-DF2": 1.26, "PBE0-D3(BJ)": 1.1, "r²SCAN": 1.17}, "the_step_across_that_top_in_r²SCAN+rVV10": {"gas's_move_Å": 5.3, "film's_largest_move_Å": 0.1, "smallest_ring_found_that_the_gas_passes_through": "Si₉O₉", "top_above_the_minima_on_its_two_sides,_at_the_relaxations'_settings_eV": [0.75, 0.97]}}, "cell 4": {"search": "The potential tried 71 windows and relaxed 12 hops among 45 sites, in 14,272 force calls. The path repeats after 11.8 Å. DFT was run at 1 of its 8 tops, and at 3 of rival paths.", "highest_top": {"energy_above_the_free_gas_eV": {"r²SCAN+rVV10": 1.1, "rev-vdW-DF2": 1.17, "PBE0-D3(BJ)": 1.1, "r²SCAN": 1.41}, "r²SCAN+rVV10": {"it_is": "a converged saddle", "zero-point_energy_above_the_free_gas's_eV": 0.06, "gas's_wavenumbers_per_cm": [150, 250, 280, 360, 2920], "gas's_bonds_Å": [1.279], "nearest_contacts_Å": "H···O 2.19, H···O 2.20, H···O 2.54, Cl···O 2.68, Cl···O 2.70, Cl···O 2.86", "gas's_Bader_charge": 0.02, "from_its_centre_to_the_untouched_film's_nearest_atom_Å": 2.33, "film's_largest_move_Å": "O 0.36", "film's_strain_energy_eV": 0.53, "film's_bonds_changed": "none", "gas's_atoms_from_its_centre_Å": "Cl -0.02 -0.03 0.00; H 0.58 1.10 -0.11", "film's_atoms_within_4_Å_of_that_centre": "O 2.58 0.28 -0.45; O -1.91 0.42 1.85; O -0.64 -2.44 -1.05; O 1.24 -1.23 -2.27; O -2.84 0.36 -0.81; Si -0.33 -1.67 -2.46; O -0.51 2.93 0.41; Si 2.55 -1.13 -1.30; O 0.63 1.05 2.85; Si -3.05 0.77 0.72; O -1.60 -0.67 -2.81; Si -0.97 1.12 2.97; O 2.91 -2.20 -0.08; O 1.87 3.22 -0.59; O 2.99 1.62 1.70; Si 3.74 0.57 0.65; Si -3.08 -0.04 -2.36; O -3.13 -2.36 -0.49; Si -1.90 -3.40 -0.71"}}, "barrier_to_diffusion_eV": {"r²SCAN+rVV10": 1.58, "rev-vdW-DF2": 1.6, "PBE0-D3(BJ)": 1.58, "r²SCAN": 1.64}, "the_step_across_that_top_in_r²SCAN+rVV10": {"gas's_move_Å": 7.5, "film's_largest_move_Å": 0.2, "smallest_ring_found_that_the_gas_passes_through": "Si₇O₇", "top_above_the_minima_on_its_two_sides,_at_the_relaxations'_settings_eV": [1.11, 1.53]}}, "cell 5": {"search": "The potential tried 72 windows and relaxed 18 hops among 54 sites, in 17,710 force calls. The path repeats after 11.7 Å. DFT was run at 1 of its 5 tops, and at 1 of rival paths.", "highest_top": {"energy_above_the_free_gas_eV": {"r²SCAN+rVV10": 0.63, "rev-vdW-DF2": 0.69, "PBE0-D3(BJ)": 0.63, "r²SCAN": 0.91}, "r²SCAN+rVV10": {"it_is": "the highest of a few structures that were relaxed across the path, as no saddle converged near the proposed one", "zero-point_energy_above_the_free_gas's_eV": 0.09, "gas's_wavenumbers_per_cm": [210, 280, 580, 900, 2370], "gas's_bonds_Å": [1.319], "nearest_contacts_Å": "H···O 1.65, H···O 2.28, Cl···Si 2.40, Cl···O 2.51, H···O 2.52, H···Si 2.62", "gas's_Bader_charge": 0.02, "from_its_centre_to_the_untouched_film's_nearest_atom_Å": 2.32, "film's_largest_move_Å": "O 0.40", "film's_strain_energy_eV": 0.81, "film's_bonds_changed": "none", "gas's_atoms_from_its_centre_Å": "Cl -0.03 0.00 -0.02; H 0.94 -0.08 0.87", "film's_atoms_within_4_Å_of_that_centre": "Si -1.79 0.72 1.45; O -2.43 0.71 -0.09; O 2.29 -1.07 -0.69; O -0.50 1.36 2.34; O 1.61 -0.13 2.37; O -2.08 -0.72 2.16; O 0.34 -1.16 -2.86; Si 1.73 -1.62 -2.12; O 1.87 2.37 1.42; Si 0.50 0.61 3.35; O 1.27 -3.15 -1.82; Si 3.78 -1.04 0.01; O -2.85 1.76 2.05"}}, "barrier_to_diffusion_eV": {"r²SCAN+rVV10": 1.12, "rev-vdW-DF2": 1.17, "PBE0-D3(BJ)": 1.12, "r²SCAN": 1.16}, "the_step_across_that_top_in_r²SCAN+rVV10": {"gas's_move_Å": 4.9, "film's_largest_move_Å": 0.3, "smallest_ring_found_that_the_gas_passes_through": "Si₁₀CO₉", "top_above_the_minima_on_its_two_sides,_at_the_relaxations'_settings_eV": [0.87, 1.0]}}}, "notes_on_the_results": {"doubts": ["The gas broke up or bonded to the film in 63 of the learned potential's 824 relaxations to a site, and in r²SCAN+rVV10's runs at 1 of 35 sites and tops. Those runs are left out. Many starts force it into tight places, so that share isn't a likelihood. Such a reaction could hold it more tightly, or carry it through in another form. A path also has to go round any hop in which it reacts, which can make the barrier far higher."]}, "run_times": ["r²SCAN+rVV10 relaxation and vibrations of the free gas, in VASP (2 atoms): 303 s on 16 vCPUs (Intel Xeon).", "single points in r²SCAN+rVV10, then rev-vdW-DF2, then r²SCAN, then PBE0-D3(BJ), in VASP, 16 runs (2 to 118 atoms): 176 to 2,079 s each on 16 vCPUs (AMD EPYC, Intel Xeon).", "r²SCAN+rVV10 relaxation of the film alone, in VASP, 9 runs (116 atoms): 166 to 596 s each on 16 vCPUs (AMD EPYC, Intel Xeon).", "the search for sites and paths with the learned potential PET-MAD-S 1.6, 5 runs (118 atoms): 2,435 to 5,614 s each on 16 vCPUs (AMD EPYC).", "r²SCAN+rVV10 relaxation of the gas at a site, in VASP, 19 runs (118 atoms): 158 to 860 s each on 16 vCPUs (AMD EPYC, Intel Xeon).", "r²SCAN+rVV10 search for the saddle at a top, in VASP, 16 runs (118 atoms): 253 to 4,726 s each on 16 vCPUs (AMD EPYC, Intel Xeon).", "r²SCAN+rVV10 relaxations from both sides of the highest top, in VASP, 5 runs (118 atoms): 855 to 1,778 s each on 16 vCPUs (AMD EPYC, Intel Xeon).", "single points in r²SCAN+rVV10, in VASP, 10 runs (116 atoms): 230 to 463 s each on 16 vCPUs (AMD EPYC, Intel Xeon).", "r²SCAN+rVV10 vibrations of the gas in the held film, in VASP, 10 runs (118 atoms): 487 to 1,197 s each on 16 vCPUs (AMD EPYC, Intel Xeon)."]}